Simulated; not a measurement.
{"formula": "Na2SrMg(PO4)2", "space_group": "C2/c", "property": "Seebeck coefficient against doping and temperature", "of": {"carriers": "electrons"}, "method": {"name": "Boltzmann equation at a constant relaxation time, on r²SCAN's bands with spin–orbit coupling", "program": "The DFT code and BoltzTraP2 26.3.1", "known_error": "In our only tests with gaps over 1 eV in r²SCAN, on three oxides and TiCoSb, whose gaps reach 2.2 eV, it fell short of all 14 measured coefficients, typically by a third. Our checks add no k-points between the lines that a note describes, so a value can occasionally be off by several times what they show, above all where many bands cross near an edge, as in a supercell."}, "notes": ["Each mass is that of one parabolic band with as many electrons and the same conductivity or Seebeck coefficient.", "The values without an axis are for grains of all orientations side by side. In so low a symmetry the axes are the conductivity's principal ones, which are found anew at each doping and temperature.", "While one sign of carrier conducts, the coefficient depends on how the relaxation time changes with energy, and not on its length. The second set of values has scattering in proportion to the density of states, which in doped crystals missed measurements by more, nearly always falling short, and sometimes had the wrong sign.", "The highest power factor is sought among the dopings of 10¹⁷ to 10²¹ per cm³ that give the coefficient the carriers' own sign, and leave the Fermi level within 0.5 eV of the gap.", "Doping only moves the Fermi level in the static crystal's bands, which is crude at 10²¹ per cm³. Phonon drag and polarons are left out, and whether the crystal can be so doped or so heated isn't calculated.", "The remaining notes are on the crystal's structure and ground state.", "The gap in r²SCAN is typically 20 to 30% too narrow, by our tests."], "caution": "Some of these results are doubtful; see the notes after them.", "values": {"net_doping_per_cm3": [1e+18, 1e+19, 1e+20, 1e+21], "seebeck_coefficient_microvolt_per_K": {"300 K": [-397, -207, -65, null], "600 K": [-487, -292, -120, null], "900 K": [-541, -344, -161, null]}, "seebeck_coefficient_with_scattering_by_density_of_states_microvolt_per_K": {"300 K": [-353, -167, -43, null], "600 K": [-441, -247, -85, null], "900 K": [-492, -297, -120, null]}, "seebeck_coefficient_by_axis_microvolt_per_K": {"best conducting": {"300 K": [-397, -207, -65, null], "600 K": [-488, -292, -120, null], "900 K": [-541, -345, -162, null]}, "second": {"300 K": [-397, -207, -65, null], "600 K": [-487, -292, -119, null], "900 K": [-540, -344, -160, null]}, "third": {"300 K": [-397, -207, -65, null], "600 K": [-487, -292, -119, null], "900 K": [-540, -344, -160, null]}}, "conductivity_over_relaxation_time_1e18_per_ohm_m_s": {"300 K": [0.059, 0.59, 5.7, null], "600 K": [0.058, 0.57, 5.6, null], "900 K": [0.056, 0.56, 5.5, null]}, "conductivity_over_relaxation_time_by_axis_1e18_per_ohm_m_s": {"best conducting": {"300 K": [0.061, 0.6, 5.9, null], "600 K": [0.059, 0.59, 5.8, null], "900 K": [0.058, 0.58, 5.7, null]}, "second": {"300 K": [0.058, 0.58, 5.6, null], "600 K": [0.057, 0.57, 5.5, null], "900 K": [0.056, 0.55, 5.4, null]}, "third": {"300 K": [0.058, 0.58, 5.6, null], "600 K": [0.057, 0.56, 5.5, null], "900 K": [0.055, 0.55, 5.4, null]}}, "fermi_level_above_the_conduction_band_bottom_eV": {"300 K": [-0.05, 0.02, 0.16, null], "600 K": [-0.16, -0.04, 0.15, null], "900 K": [-0.29, -0.11, 0.12, null]}, "conductivity_mass_in_electron_masses": {"300 K": [0.48, 0.48, 0.5, null], "600 K": [0.49, 0.49, 0.5, null], "900 K": [0.5, 0.5, 0.51, null]}, "seebeck_mass_in_electron_masses": {"300 K": [0.47, 0.47, 0.48, null], "600 K": [0.48, 0.48, 0.48, null], "900 K": [0.48, 0.48, 0.49, null]}, "highest_power_factor_over_relaxation_time_1e10_W_per_m_K2_s": {"300 K": 2.9, "600 K": 8.0, "900 K": 15}, "doping_at_that_power_factor_per_cm3": {"300 K": 3e+19, "600 K": 8e+19, "900 K": 2e+20}, "seebeck_coefficient_at_that_power_factor_microvolt_per_K": {"300 K": -130, "600 K": -132, "900 K": -132}, "gap_of_these_bands_eV": 6.07}, "structure": {"cell": {"a": 9.068, "b": 5.297, "c": 13.475, "beta": 89.94}, "sites": [["Na", "8f", 0.1674, 0.4767, 0.4111], ["Sr", "4e", 0, 0.9408, 0.25], ["Mg", "4a", 0, 0, 0], ["P", "8f", 0.1672, 0.4798, 0.1328], ["O", "8f", 0.0711, 0.2464, 0.1093], ["O", "8f", 0.1012, 0.2878, 0.5788], ["O", "8f", 0.1726, 0.4674, 0.7437], ["O", "8f", 0.1764, 0.065, 0.909]], "relaxed_in": "r²SCAN", "starting_structure": "a calculated one from the Open Quantum Materials Database"}, "ground_state": {"method": "r²SCAN", "program": "dft", "energy_above_hull_meV_per_atom": 0, "magnetic_order": "none"}, "notes_on_the_results": {"notes": ["The bands have a gap of 6.07 eV, against a gap of 6.07 eV without spin–orbit coupling.", "The sums count the calculated bands' states within 1.2 eV of the band edges, with BoltzTraP2's limit on the Fermi function's argument (fd._FD_XMAX) set to 60. For the second set, our script finds the mean squared velocity at each energy in bins of 0.005 meV, on up to eight randomly shifted k-meshes.", "BoltzTraP2 interpolated the bands from 814 k-points that symmetry leaves distinct, and misses further points near the edges by about 1 meV. The crystal's lattice planes lie up to 13.5 Å apart, so each k-point near a band edge was put on a line of 16 across the zone, at right angles to those planes. As a check, the sums were repeated with lines of half as many, and with a Fourier series that is smoother from one line to the next, each time with other random shifts. That changes the given tables of Seebeck coefficients and conductivities by 2% or less, with a coefficient's size taken as at least 86 μV/K and at most 500.", "A null Seebeck coefficient at one doping is where the Fermi level would lie over 0.5 eV beyond the gap, which wasn't calculated."]}, "run_times": {"this_property": ["r²SCAN+SOC single point with band energies, 3 runs (28 atoms, 32 k-points): from 58 s (bands at 70 k-points) to 2.7 min (bands at 116 k-points) on 16 vCPUs (Intel Xeon), summing to 5.2 min.", "r²SCAN+SOC single point with band energies, 3 runs (28 atoms, 32 k-points, bands at 209 k-points): 1.9 to 5.7 min each on 16 vCPUs (Intel Xeon), summing to 13 min.", "BoltzTraP2, band interpolation and Boltzmann transport, 3 runs (28 atoms, 14 bands): from 20 s (414 irreducible k-points) to 35 s (814 irreducible k-points) on 4 vCPUs (AMD EPYC), summing to 88 s.", "Together these used 4.9 vCPU-hours."]}}